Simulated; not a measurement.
{"formula": "NaTlSr2Cl6", "space_group": "R3", "property": "orbital make-up of the electronic states", "method": {"name": "r²SCAN+rVV10, with Löwdin's projections of the states", "program": "our DFT code", "known_error": "In our tests on 61 crystals, our DFT code and VASP agreed within 0.05 eV on a centre and 1 point on a share nine times in ten, but another choice of orbitals often changes a share by 10 to 60% of itself, and typically moves a centre by 0.1 eV, or by 0.3 for an early metal's d and 0.7 for a metal's p."}, "notes": ["Our DFT code projects the states on free atoms' orbitals, made orthogonal by Löwdin's method, and our own script averages over energy, so counts and shares are approximate.", "A shell's centre is the mean energy of the middle 80% of its filled states, over all its element's atoms, and its marks are the means around their 10% and 90% points. Its count includes its share of the bonds, so a formally empty shell has one too.", "Energies are from the valence-band top, and states are counted down to −17 eV. A shell may have gaps between its marks, so its centre is a mean and needn't be a level. Weight in a distant band can pull a mark far out, and the centre too.", "The shares of the highest filled and the lowest empty state are means over any states that are degenerate with them. Those within 0.3 eV can differ, since a flatter band nearby can outweigh that state.", "The rest of the states lies in shells that aren't named, such as most elements' outer s, or in no orbital, as between the atoms. Most metals' empty p shells aren't projected on, so their neighbours' counts and shares take in part of that weight.", "The empty d shell of Sr is projected on for the shares, and not for the counts.", "The d shell of Sr is wide enough to take in part of the neighbours' states, so its weight in the filled states can be too high.", "These states are calculated without spin–orbit coupling, which would split Tl 6p.", "The remaining notes are on the crystal's structure and ground state.", "Without spin–orbit coupling, the gap in r²SCAN+rVV10 of a halide of Tl or Pb is typically about 10% too narrow.", "With spin–orbit coupling a gap in r²SCAN+rVV10 is usually too narrow, so it needn't be nearer the real one than the gap without."], "values": {"filled_shells": {"Tl 6s": {"electrons_per_atom": 2.0, "centre_eV": -2.82, "lower_mark_eV": -4.0, "upper_mark_eV": -0.1}, "Tl 6p": {"electrons_per_atom": 0.8, "centre_eV": null, "lower_mark_eV": null, "upper_mark_eV": -1.4}, "Cl 3p": {"electrons_per_atom": 5.7, "centre_eV": -1.65, "lower_mark_eV": -2.4, "upper_mark_eV": -1.0}}, "shares_within_0.3_eV_of_the_valence_band_top_percent": {"Cl 3p": 65, "Tl 6s": 31, "Sr 4d": 2, "the rest": 2}, "shares_within_0.3_eV_of_the_conduction_band_bottom_percent": {"Tl 6p": 68, "Cl 3p": 8, "Sr 4d": 5, "the rest": 20}, "shares_of_the_highest_filled_state_percent": {"Cl 3p": 67, "Tl 6s": 31, "Sr 4d": 1, "the rest": 2}, "shares_of_the_lowest_empty_state_percent": {"Tl 6p": 68, "Cl 3p": 6, "Sr 4d": 2, "the rest": 24}}, "structure": {"cell": {"a": 7.432, "c": 19.345}, "sites": [["Na", "3a", 0, 0, 0], ["Tl", "3a", 0, 0, 0.4827], ["Sr", "3a", 0, 0, 0.2039], ["Sr", "3a", 0, 0, 0.6941], ["Cl", "9b", 0.0193, 0.3544, 0.2707], ["Cl", "9b", 0.0753, 0.7126, 0.7676]], "relaxed_in": "r²SCAN+rVV10", "starting_structure": "a calculated one from the Alexandria database"}, "ground_state": {"method": "r²SCAN+rVV10", "program": "our DFT code", "energy_above_hull_meV_per_atom": 78, "magnetic_order": "none"}, "notes_on_the_results": {"notes": ["Part of Tl 6p lies far down, among the s bands, which pull its lower mark down to −14.1 eV, and can pull its centre too, which comes out at −4.21 eV, so neither is given as a value."]}, "run_times": {"this_property": ["Our DFT code, r²SCAN+rVV10 single point with density of states, 2 runs (10 atoms, 4×4×4 k-mesh, 9×9×9 k-mesh for the density of states): 40 to 59 s each on 16 vCPUs (Intel Xeon).", "Of these, the runs added for the analysis of the shells (methods run: r²SCAN+rVV10) used 11 vCPU-minutes.", "Of these, the runs added for the analysis of the band edges (methods run: r²SCAN+rVV10) used 16 vCPU-minutes.", "A calculation may also rest on runs that weren't added for it."]}}